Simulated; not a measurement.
{"formula": "BaSrMgAsP", "space_group": "Cmc2_1", "property": "surface energy and band edges", "of": {"face": "(0 2 1)", "terminations": ["BaP, with Sr at 0.19 Å beneath it as cut", "SrAs, with Mg at 0.55 Å beneath it as cut"]}, "method": {"name": "r²SCAN+rVV10 on a slab", "program": "dft"}, "notes": ["The cut breaks 3.9 Ba–As (3.30 Å), 3.9 Sr–P (3.16 Å), 1.9 Mg–P (2.75 Å) and 1.9 Sr–As (3.05 Å) bonds per nm², for the two new faces together.", "The slab's two sides differ, so its energy and stress are their means, and any pair of numbers is in the order of the terminations.", "The slab is bare and stoichiometric. A learned potential (PET-OMat) chose its cut.", "The remaining notes are on the crystal's structure and ground state.", "The gap in r²SCAN+rVV10 is typically 20 to 30% too narrow, by our tests."], "caution": "Some of these results are doubtful; see the notes after them.", "structure": {"cell": {"a": 4.484, "b": 17.455, "c": 7.426}, "sites": [["Ba", "4a", 0, 0.1996, 0], ["Sr", "4a", 0, 0.0311, 0.3045], ["Mg", "4a", 0, 0.409, 0.155], ["As", "4a", 0, 0.1649, 0.5683], ["P", "4a", 0, 0.4462, 0.5091]], "relaxed_in": "r²SCAN+rVV10", "starting_structure": "a calculated one from the Open Quantum Materials Database", "slab": {"atoms": 40, "thickness_A": 22.6, "surface_cell": {"a": 4.48, "b": 11.68, "gamma": 101.1}}}, "values": {"mean_surface_energy_J_per_m2": null, "ionisation_energy_eV": null, "electron_affinity_eV": null}, "ground_state": {"method": "r²SCAN+rVV10", "program": "dft", "energy_above_hull_meV_per_atom": 3, "magnetic_order": "none"}, "notes_on_the_results": {"notes": ["As cut, the slab has an electric field inside, from a polar cut or from charge that passes between its sides, and it wasn't relaxed. Another termination of this face needn't have one. Such a field tilts a slab's levels, and makes its energy depend on its thickness. So its figures are unreliable, and none is given as a value."], "on_the_method": {"known_error": "None applies, since it gives no value."}}, "run_times": {"this_property": ["The learned potential PET-OMat, first guess at the structure, which DFT may not use (10 atoms): 9 s on 4 vCPUs (AMD EPYC).", "The learned potential PET-OMat, screening and relaxations of candidate slabs, 4 runs (at most 128 atoms): from 28 s (1 face) to 2.9 min (13 faces) on 16 vCPUs (Intel Xeon), summing to 4.9 min.", "r²SCAN+rVV10 single point, 14 runs: from 10 s (20 atoms, 36 k-points) to 4.2 min (60 atoms, 42 k-points, cell with vacuum) on 16 vCPUs, summing to 16 min.", "r²SCAN+rVV10 single point, 6 runs: from 10 s (10 atoms, 60 k-points) to 28 s (10 atoms, 120 k-points) on 4 vCPUs, summing to 1.8 min.", "r²SCAN+rVV10 relaxation in a fixed cell, 4 runs (cell with vacuum): from 11 s (20 atoms, 12 k-points, 4 steps) to 69 s (80 atoms, 6 k-points, 5 steps) on 16 vCPUs (AMD EPYC), summing to 2.5 min.", "r²SCAN+rVV10 single point with band energies, 2 runs (cell with vacuum): 41 s (30 atoms, 15 k-points, bands at 26 k-points) and 2.8 min (80 atoms, 8 k-points, bands at 14 k-points) on 16 vCPUs (AMD EPYC).", "r²SCAN+rVV10 single point with band energies, 2 runs (10 atoms, bands at 1 k-point): 8 s (48 k-points) and 8 s (36 k-points) on 4 vCPUs (AMD EPYC).", "HSE06 single point with band energies (10 atoms, 48 k-points, bands at 2 k-points): 23 s on 16 vCPUs (AMD EPYC).", "HSE06 single point, 2 runs (cell with vacuum): 29 s (20 atoms, 6 k-points) and 2.0 min (50 atoms, 3 k-points) on 16 vCPUs (AMD EPYC).", "Together these used 8.0 vCPU-hours.", "These runs were for 5 cuts of its faces together."]}}